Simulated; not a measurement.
{"formula": "KRhRuCl6", "space_group": "P312", "property": "effective masses", "method": {"name": "r²SCAN+rVV10 without spin–orbit coupling or phonons, as the bare bands' conductivity masses, averaged over each edge's carriers at 300 K", "program": "The DFT code and BoltzTraP2 26.3.1"}, "notes": ["A carrier's mass is the harmonic mean over directions.", "The distance to the next band is the least at one k-point, among the states within 0.1 eV of the edge.", "A density-of-states mass gives the effective density of states at 300 K, and can lie under the conductivity mass where a band isn't parabolic."], "caution": "Some of these results are doubtful; see the notes after them.", "values": {"electron_mass_mₑ": 7.0, "electron_masses_by_direction_mₑ": {"in the ab plane": 8.9, "along c": 4.9}, "electron_density_of_states_mass_mₑ": 10, "effective_density_of_conduction_states_at_300_K_per_cm3": 8.5e+20, "conduction_bottom_at": "L", "distance_to_the_next_conduction_band_eV": 0.02, "hole_mass_mₑ": 21, "hole_masses_by_direction_mₑ": {"in the ab plane": 28, "along c": 14}, "hole_density_of_states_mass_mₑ": 17, "effective_density_of_valence_states_at_300_K_per_cm3": 1.8e+21, "valence_top_at": "M", "distance_to_the_next_valence_band_eV": 0.0}, "structure": {"cell": {"a": 6.141, "c": 6.912}, "sites": [["K", "1a", 0, 0, 0], ["Rh", "1d", "1/3", "2/3", 0.5], ["Ru", "1f", "2/3", "1/3", 0.5], ["Cl", "6l", 0.3564, -0.0025, 0.3101]], "relaxed_in": "r²SCAN+rVV10", "starting_structure": "a calculated one from the Alexandria database"}, "ground_state": {"method": "r²SCAN+rVV10", "program": "dft", "energy_above_hull_meV_per_atom": 63, "magnetic_order": "none"}, "notes_on_the_results": {"notes": ["The gap of these bands, 1.03 eV, is well under HSE06's with spin–orbit coupling, 1.96, but HSE06 can overstate the gaps of such compounds, so either may be the nearer.", "The remaining notes are on the crystal's structure and ground state.", "In our tests on compounds of Rh, Ir, Pd, Pt or Au with oxygen or a halogen, so narrow a gap in r²SCAN+rVV10 was typically 45 to 65% narrower than HSE06's, which may itself be too wide."], "on_the_method": {"known_error": "We have no test on bands as narrow as its electrons' and holes', whose masses depend strongly on the functional, and whose real carriers often hop as small polarons."}}, "run_times": {"this_property": ["r²SCAN+rVV10 single point with band energies (9 atoms, 4×4×4 k-mesh, bands at 40 k-points): 18 s on 4 vCPUs (Intel Xeon).", "r²SCAN+rVV10 single point with band energies, 3 runs (9 atoms, 4×4×4 k-mesh): from 12 s (bands at 157 k-points) to 32 s (bands at 320 k-points) on 16 vCPUs (Intel Xeon), summing to 72 s.", "BoltzTraP2, band interpolation and Boltzmann transport (9 atoms, 5 bands, 157 irreducible k-points): 4 s on 4 vCPUs (AMD EPYC).", "Together these used 21 vCPU-minutes."]}}